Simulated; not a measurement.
{"formula": "GeSi", "space_group": "P-6m2", "property": "dielectric response", "method": {"name": "r²SCAN perturbation theory, at 0 K", "program": "dft", "known_error": "In our tests against measurements, in r²SCAN, electronic permittivities of main-group and closed-shell compounds were typically 4% too high (65 crystals), and static ones under 20 were 4% off (85, mostly measured at room temperature)."}, "notes": ["In our tests on crystals that have gaps under 1.5 eV and no Pb or Bi, the electronic permittivity was up to 40% off.", "The indices and the reflectance, at normal incidence, hold well below the gap and above the vibrations, and the polarisability is by Clausius and Mossotti's relation. A single permittivity is a mean over directions, and the single index and the reflectance follow from the mean electronic permittivity. The principal indices are listed lowest first, and the birefringence is their spread.", "Tensors have x along a and y in the plane of a and b, and a Born tensor is that of the atom at its site's listed position, with a row for each direction of the field.", "The listed frequencies are harmonic, at Γ and transverse, with each degenerate set given once. Stability away from Γ wasn't calculated."], "caution": "Some of these results are doubtful; see the notes after them.", "structure": {"cell": {"a": 3.907, "c": 6.454}, "sites": [["Ge", "2g", 0, 0, 0.191], ["Si", "2h", "1/3", "2/3", 0.3166]], "relaxed_in": "r²SCAN", "starting_structure": "a calculated one from the Alexandria database"}, "values": {"static_permittivity": 12.8, "electronic_permittivity": 12.8, "ionic_permittivity": 0.0, "refractive_index": 3.58, "principal_refractive_indices": [3.518, 3.518, 3.693], "birefringence": 0.175, "reflectance_below_the_gap": 0.317, "electronic_polarisability_Å3_per_formula_unit": 8.12, "static_permittivity_tensor": [[12.4, 0, 0], [0, 12.4, 0], [0, 0, 13.6]], "electronic_permittivity_tensor": [[12.4, 0, 0], [0, 12.4, 0], [0, 0, 13.6]], "born_charges_e": [{"site": "Ge", "mean": 0.0, "tensor": [[-0.06, 0, 0], [0, -0.06, 0], [0, 0, 0.11]]}, {"site": "Si", "mean": 0.0, "tensor": [[0.06, 0, 0], [0, 0.06, 0], [0, 0, -0.11]]}], "infrared_active_frequencies_cm-1": [309, 396], "permittivity_that_each_adds": [0.0, 0.0], "other_optical_frequencies_cm-1": [77, 263, 416, 470], "highest_polar_longitudinal_frequency_cm-1": 396}, "measured": ["Measured on Si0.5Ge0.5 (diamond-type random alloy, Fd-3m): highest zone-centre phonon 490 cm⁻¹ (film, 300 K, Raman scattering)."], "ground_state": {"method": "r²SCAN", "program": "dft", "energy_above_hull_meV_per_atom": 24, "magnetic_order": "none"}, "notes_on_the_results": {"notes": ["The k-mesh may be coarse for the vibrations. It wasn't refined further, since a small error in their forces would change the static permittivity by under 4%.", "The least direct gap is only 0.82 eV in r²SCAN, whose gaps are usually too narrow, so the electronic permittivity and the figures that grow with it may be too large. In our tests r²SCAN's ε∞ was 7% above measurement in GaAs, but 29% in Cu₂O, whose band edge has d states.", "The lowest optical vibration's kinetic energy is 75% Ge and 25% Si, and the highest one's 97% Si.", "The remaining notes are on the crystal's structure and ground state.", "Another structure of this formula, one from the Materials Project in space group P2_1, lies 16 meV per atom below the crystal.", "At its size, the gap in r²SCAN is typically 20 to 40% too narrow, by our tests, and can be under half the real one."]}, "run_times": {"this_property": ["r²SCAN DFPT Γ-point phonons, permittivity and Born charges with their ground state (4 atoms, 320 k-points, 1,372-point k-mesh for the density and further k-points of its own for the field's response): 2.8 min on 4 vCPUs (Intel Xeon)."]}}